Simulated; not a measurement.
{"formula": "KC3O5N4H", "space_group": "P-1", "property": "Bader charges", "method": {"name": "r²SCAN, with Bader's analysis of the density", "program": "our DFT code", "known_error": "In our tests on over 100 crystals, our DFT code's and VASP's mean charges of an element differed by 0.01 e in the median, and by about 0.3 e at most, in perchlorates, where our DFT code's match a calculation with all the electrons."}, "notes": ["Sites are numbered by element in the order of the structure's list, and are given only where an element's atoms differ by 0.05 e or more.", "A Bader charge is not an oxidation state: in a salt it's usually smaller, and in an alloy it also counts how the atoms share the space.", "Our own script averages the atoms' charges, and gives any maximum of the density on a bond between two like atoms of a non-metal or metalloid to those atoms.", "The remaining notes are on the crystal's structure and ground state.", "The gap in r²SCAN is typically 20 to 30% too narrow, by our tests."], "values": {"mean_charges_e": {"K": 0.9, "C": 1.1, "O": -0.6, "N": -0.35, "H": 0.19}, "charges_of_unlike_sites_e": {"C1": 1.25, "C2": 1.14, "C3": 0.92, "O1": -0.56, "O2": -0.55, "O3": -0.58, "O4": -0.79, "O5": -0.56, "N1": -1.24, "N2": 0.2, "N3": 0.22, "N4": -0.57}, "mean_basin_volumes_Å3": {"K": 19.9, "C": 7.0, "O": 15.4, "N": 11.4, "H": 5.9}}, "structure": {"cell": {"a": 6.815, "b": 7.218, "c": 7.836, "alpha": 85.09, "beta": 82.54, "gamma": 65.01}, "sites": [["K", "2i", 0.1909, 0.1642, 0.4354], ["C", "2i", 0.2376, 0.1319, 0.902], ["C", "2i", 0.3903, 0.3282, 0.8403], ["C", "2i", 0.4876, 0.4552, 0.7418], ["O", "2i", 0.1611, 0.7176, 0.7737], ["O", "2i", 0.1991, 0.5404, 0.4042], ["O", "2i", 0.1983, 0.8244, 0.2863], ["O", "2i", 0.2804, 0.1776, 0.0501], ["O", "2i", 0.4222, 0.7771, 0.6247], ["N", "2i", 0.301, 0.2183, 0.7681], ["N", "2i", 0.2961, 0.6356, 0.3193], ["N", "2i", 0.3556, 0.6583, 0.7106], ["N", "2i", 0.3835, 0.3098, 0.0079], ["H", "2i", 0.1588, 0.0292, 0.9064]], "relaxed_in": "r²SCAN", "starting_structure": "a measured one from the Crystallography Open Database"}, "ground_state": {"method": "r²SCAN", "program": "our DFT code", "energy_above_hull_meV_per_atom": 711, "magnetic_order": "none"}, "notes_on_the_results": {"notes": ["The basins leave out 2% of the cell, where the density is under 0.001 electrons per bohr³."]}, "run_times": {"this_property": ["Our DFT code, r²SCAN single point with Bader charges (28 atoms, 120 k-points): 20 s on 16 vCPUs (AMD EPYC)."]}}